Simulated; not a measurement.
{"material": "Hf0.75Zr0.25O2 with Mg on 3.12% of the cation sites and compensating vacancies on 1.56% of the O sites, stress-free", "series": ["Fluorite oxides with 1 Mg on cation sites and 1 anion vacancy, in a cell of 32 formula units, stress-free: the host changes", "Hf0.75Zr0.25O2 with 1 X on cation sites and 1 anion vacancy, in a cell of 32 formula units, stress-free: the element X changes", "Hf0.75Zr0.25O2 with n Mg on cation sites and n anion vacancies, in a cell of 32 formula units, stress-free: the number n changes"], "method": "Plane-wave PAW DFT in our DFT code, with static nuclei, in a neutral periodic cell of 32 formula units, Hf23Zr8MgO63. Structures were searched with the learned potential PET-MAD, which also proposed the steps, and relaxed on r²SCAN+rVV10's forces at the k-point (¼, ¼, ¼). Values in r²SCAN, PBEsol and LDA are each relaxed again in that functional, on its own lattice, and HSE06's are single points on the r²SCAN+rVV10 structures. Energies, gaps and charges are taken on four k-points that include Γ, after a search for lower electronic states, which also tries spin in the main method, and in the others if the gap is narrow. A gap is between the last filled and the first empty level there, a defect's included. The smooth cutoff is centred at 570 eV, or 510 eV in HSE06. The cell's edges are free and its angles held, but for the monoclinic phase's own. The polar phase's long axis is a, its polar and spacer layers alternate along b, and its polar axis is c. Space groups are those of the pure oxides. Each phase was tested for a plateau by relaxing its atoms further, towards 0.001 eV/Å, and then its cell if they moved, and any fall of over 0.5 meV per formula unit was kept. The cations are in one fixed quasi-random arrangement. Coordinations are Hoppe's effective ones, with their weighted bond lengths. PET-MAD tried each compensating vacancy or guest anion on each site in turn, separately in each stress-free phase. The search for the tetragonal phase leans against forms in which Hf and Zr lose their eighth bond, and of two searches for a sevenfold phase, one that keeps it whole is preferred to one that half collapses. Two cells' levels are lined up by the mean electrostatic potential at their O atoms. There is no vibrational, surface or interface energy.", "known_errors": ["The checks against measurements give mean differences, for r²SCAN+rVV10 unless another method is named. Our marks were set beforehand. A value's is in brackets, and changes between compositions or stresses have to be within 50% of their size, with 80% going the right way.", "The polar phase's lattice constants, against measured ones of HfO2 with Ce, Y or Zr and of ZrO2: 0.6% off on 16 values (mark 1%). This met our marks.", "The HSE06 gap, against a film of Hf0.5Zr0.5O2: 6% too high on 1 value (mark 10%). This met our marks.", "The tetragonal phase's energy over the monoclinic's at 0 K, against the heats of that change in hot HfO2 and ZrO2: 28% too high on 2 values (mark 30%); the change is 98% off. This missed our marks.", "Whether the dopants with which one lab found a high remanent polarisation (Y, La, Sr, Ba, Nd, Sm and Er) favour polar over monoclinic HfO2, at 6.25%, more than those with a low one (Al, Ga, In, Mg, Co and Ni): 42 of 42 pairs go the right way. This met our marks. The order within either group wasn't tested.", "Which way HfO2's phases move with more Y, Sr, Ba, Mg or Ce, against experiment: 5 of 6 go the right way. This met our marks. The wrong one is Mg's.", "Other dopants weren't checked, nor the effects of vacancies or strain.", "VASP's r²SCAN+rVV10 differs by 6% on 23 energies (of 36 meV per formula unit on average).", "In undoped crystals, on 33 energies (of 47 meV per formula unit on average), the differences from the RPA are 6% for r²SCAN+rVV10, 33% for r²SCAN, 13% for PBEsol, 35% for LDA and 50% for HSE06.", "A doped cell's stress-free phases are searched twice, the second time harder. So a lower form may remain.", "Another quasi-random arrangement of the dopants changed 84 energies between phases by 24% on average, and 28 meV per formula unit at most."], "doubts": ["Some of these results are doubtful; see the notes after them."], "energy_over_the_polar_phase_meV_per_formula_unit": {"monoclinic (P2₁/c)": {"r²SCAN+rVV10": -40.6, "r²SCAN": -57.2, "PBEsol": -56.5, "LDA": -44.8, "HSE06": -66.7, "methods_agree_on_the_sign": "yes"}, "antipolar orthorhombic (Pbca)": {"r²SCAN+rVV10": -17.6, "r²SCAN": -14.3, "PBEsol": -14.2, "LDA": -16.2, "HSE06": -10.8, "methods_agree_on_the_sign": "yes"}, "tetragonal (P4₂/nmc)": {"r²SCAN+rVV10": 47.4, "r²SCAN": 50.3, "PBEsol": 44.6, "LDA": 33.8, "HSE06": 47.6, "methods_agree_on_the_sign": "yes"}, "non-polar orthorhombic (Pbcn)": {"r²SCAN+rVV10": 86.4, "r²SCAN": 45.3, "PBEsol": 83.1, "HSE06": 22.9, "methods_agree_on_the_sign": "yes among these, but there is no value in LDA"}}, "lowest_of_these": {"r²SCAN+rVV10": "monoclinic", "r²SCAN": "monoclinic", "PBEsol": "monoclinic", "LDA": "monoclinic", "HSE06": "monoclinic"}, "changes": {"from": "Hf0.75Zr0.25O2, stress-free", "the monoclinic (P2₁/c) phase's energy over the polar phase's, in meV per formula unit": {"r²SCAN+rVV10": 0.9, "r²SCAN": 1.5, "PBEsol": 2.1, "LDA": 2.0, "HSE06": 0.8, "methods_agree_on_the_sign": "too close to tell"}, "the antipolar orthorhombic (Pbca) phase's energy over the polar phase's, in meV per formula unit": {"r²SCAN+rVV10": 0.7, "r²SCAN": 0.2, "PBEsol": 1.2, "LDA": 1.1, "HSE06": 1.2, "methods_agree_on_the_sign": "too close to tell"}, "the tetragonal (P4₂/nmc) phase's energy over the polar phase's, in meV per formula unit": {"r²SCAN+rVV10": -20.1, "r²SCAN": -19.1, "PBEsol": -18.2, "LDA": -19.9, "HSE06": -18.0, "methods_agree_on_the_sign": "yes"}, "the non-polar orthorhombic (Pbcn) phase's energy over the polar phase's, in meV per formula unit": {"r²SCAN+rVV10": 9.1, "r²SCAN": 11.7, "PBEsol": 8.9, "HSE06": 15.5, "methods_agree_on_the_sign": "yes among these, but there is no value in LDA"}, "the polar phase's gap, in eV": {"r²SCAN+rVV10": -0.62, "r²SCAN": -0.54, "PBEsol": -0.47, "LDA": -0.52, "HSE06": -0.6, "methods_agree_on_the_sign": "yes"}, "the polar phase's last filled and first empty levels, in eV": {"HSE06": [0.03, -0.57]}}, "phases": {"polar orthorhombic (Pca2₁)": {"search": "PET-MAD relaxed 91 starts, of which 91 kept this phase, and r²SCAN+rVV10 refined 8.", "r²SCAN+rVV10": {"a_b_c_A": [5.232, 5.026, 5.064], "volume_per_cation_site_A3": 33.29, "by_element": {"Mg": {"coordination": 5.6, "bond_A": 2.109, "bader_charge_e": 1.77}, "Hf": {"coordination": 6.7, "bond_A": 2.13, "bader_charge_e": 2.73}, "Zr": {"coordination": 6.6, "bond_A": 2.136, "bader_charge_e": 2.69}, "O": {"coordination": 3.4, "bond_A": 2.13, "bader_charge_e": -1.36}}, "mean_anion_shifts_from_fluorite_A": {"tetragonal_along_a": 0.342, "polar_along_c": 0.275, "antipolar_along_c": 0.275}, "rms_shift_from_the_pure_phase_A": 0.08}, "r²SCAN": {"a_b_c_A": [5.248, 5.038, 5.079]}, "PBEsol": {"a_b_c_A": [5.227, 5.024, 5.06]}, "LDA": {"a_b_c_A": [5.181, 4.985, 5.017]}, "gap_eV": {"r²SCAN+rVV10": 4.06, "r²SCAN": 4.13, "PBEsol": 3.65, "LDA": 3.62, "HSE06": 5.22}, "lowest_sites_found": [{"what": "anion vacancy", "bonded_sites": ["Hf", "Mg", "Zr"], "nearest_dopant_A": 2.0}]}, "monoclinic (P2₁/c)": {"search": "PET-MAD relaxed 91 starts, of which 91 kept this phase, and r²SCAN+rVV10 refined 4.", "r²SCAN+rVV10": {"a_b_c_A": [5.277, 5.109, 5.179], "angles_deg": [90.0, 90.0, 99.3], "volume_per_cation_site_A3": 34.44, "by_element": {"Mg": {"coordination": 5.7, "bond_A": 2.109, "bader_charge_e": 1.77}, "Hf": {"coordination": 6.7, "bond_A": 2.125, "bader_charge_e": 2.72}, "Zr": {"coordination": 6.6, "bond_A": 2.131, "bader_charge_e": 2.67}, "O": {"coordination": 3.4, "bond_A": 2.127, "bader_charge_e": -1.36}}}, "r²SCAN": {"a_b_c_A": [5.304, 5.129, 5.179], "angles_deg": [90.0, 90.0, 99.5]}, "PBEsol": {"a_b_c_A": [5.28, 5.111, 5.172], "angles_deg": [90.0, 90.0, 99.6]}, "LDA": {"a_b_c_A": [5.228, 5.065, 5.137], "angles_deg": [90.0, 90.0, 99.6]}, "gap_eV": {"r²SCAN+rVV10": 4.06, "r²SCAN": 4.11, "PBEsol": 3.63, "LDA": 3.58, "HSE06": 5.21}, "last_filled_and_first_empty_levels'_shifts_from_the_polar_phase_eV": {"HSE06": [0.02, 0.0]}, "lowest_sites_found": [{"what": "anion vacancy", "bonded_sites": ["Hf", "Mg", "Zr"], "nearest_dopant_A": 2.0}]}, "antipolar orthorhombic (Pbca)": {"search": "PET-MAD relaxed 91 starts, of which 91 kept this phase, and r²SCAN+rVV10 refined 6.", "r²SCAN+rVV10": {"a_b_c_A": [5.222, 5.0, 5.068], "volume_per_cation_site_A3": 33.09, "by_element": {"Mg": {"coordination": 5.9, "bond_A": 2.126, "bader_charge_e": 1.77}, "Hf": {"coordination": 6.8, "bond_A": 2.129, "bader_charge_e": 2.73}, "Zr": {"coordination": 6.7, "bond_A": 2.149, "bader_charge_e": 2.69}, "O": {"coordination": 3.4, "bond_A": 2.132, "bader_charge_e": -1.36}}}, "r²SCAN": {"a_b_c_A": [5.233, 5.015, 5.083]}, "PBEsol": {"a_b_c_A": [5.219, 4.997, 5.064]}, "LDA": {"a_b_c_A": [5.178, 4.957, 5.02]}, "gap_eV": {"r²SCAN+rVV10": 4.32, "r²SCAN": 4.39, "PBEsol": 3.86, "LDA": 3.83, "HSE06": 5.49}, "last_filled_and_first_empty_levels'_shifts_from_the_polar_phase_eV": {"HSE06": [-0.1, 0.16]}, "lowest_sites_found": [{"what": "anion vacancy", "bonded_sites": ["Hf", "Hf", "Mg"], "nearest_dopant_A": 2.0}]}, "tetragonal (P4₂/nmc)": {"search": "PET-MAD relaxed 91 starts, of which 91 kept this phase, and r²SCAN+rVV10 refined 18.", "r²SCAN+rVV10": {"a_b_c_A": [5.165, 5.056, 5.056], "volume_per_cation_site_A3": 33.01, "by_element": {"Mg": {"coordination": 4.9, "bond_A": 2.087, "bader_charge_e": 1.77}, "Hf": {"coordination": 6.6, "bond_A": 2.135, "bader_charge_e": 2.74}, "Zr": {"coordination": 6.7, "bond_A": 2.157, "bader_charge_e": 2.7}, "O": {"coordination": 3.3, "bond_A": 2.14, "bader_charge_e": -1.37}}, "rms_shift_from_the_pure_phase_A": 0.12, "share_of_Hf_and_Zr_with_eight_bonds_of_those_that_vacancies_allow": 1.0}, "r²SCAN": {"a_b_c_A": [5.191, 5.07, 5.07]}, "PBEsol": {"a_b_c_A": [5.156, 5.052, 5.053]}, "LDA": {"a_b_c_A": [5.09, 5.01, 5.01]}, "gap_eV": {"r²SCAN+rVV10": 4.74, "r²SCAN": 4.78, "PBEsol": 4.22, "LDA": 4.17, "HSE06": 5.9}, "last_filled_and_first_empty_levels'_shifts_from_the_polar_phase_eV": {"HSE06": [-0.11, 0.56]}, "lowest_sites_found": [{"what": "anion vacancy", "bonded_sites": ["Hf", "Hf", "Hf", "Mg"], "nearest_dopant_A": 2.1}]}, "non-polar orthorhombic (Pbcn)": {"search": "PET-MAD relaxed 91 starts, of which 91 kept this phase, and r²SCAN+rVV10 refined 6.", "r²SCAN+rVV10": {"a_b_c_A": [5.67, 4.939, 5.198], "volume_per_cation_site_A3": 36.39, "by_element": {"Mg": {"coordination": 4.9, "bond_A": 2.036, "bader_charge_e": 1.76}, "Hf": {"coordination": 5.8, "bond_A": 2.078, "bader_charge_e": 2.73}, "Zr": {"coordination": 5.6, "bond_A": 2.089, "bader_charge_e": 2.69}, "O": {"coordination": 2.9, "bond_A": 2.081, "bader_charge_e": -1.37}}}, "r²SCAN": {"a_b_c_A": [5.719, 4.93, 5.225]}, "PBEsol": {"a_b_c_A": [5.68, 4.934, 5.197]}, "gap_eV": {"r²SCAN+rVV10": 4.33, "r²SCAN": 4.38, "PBEsol": 4.01, "HSE06": 5.52}, "last_filled_and_first_empty_levels'_shifts_from_the_polar_phase_eV": {"HSE06": [-0.33, -0.03]}, "lowest_sites_found": [{"what": "anion vacancy", "bonded_sites": ["Hf", "Mg", "Zr"], "nearest_dopant_A": 2.0}]}}, "r²SCAN+rVV10_structure_of_the_polar_phase": {"cell_A": [[10.464, 0.0, 0.0], [0.0, 10.052, 0.0], [0.0, 0.0, 10.128]], "fractional_positions": {"Mg": "0.0288 0.0297 0.0131", "Hf": "0.0167 0.0090 0.4972; 0.9851 0.2385 0.7505; 0.0174 0.5047 0.4968; 0.9850 0.7438 0.2513; 0.2282 0.0098 0.7539; 0.2660 0.2404 0.9978; 0.2667 0.2398 0.5002; 0.2341 0.5060 0.7513; 0.2675 0.7424 0.4999; 0.5180 0.0102 0.9990; 0.4834 0.2404 0.2501; 0.4839 0.2393 0.7485; 0.5111 0.5049 0.0013; 0.5162 0.5085 0.5022; 0.4820 0.7410 0.2511; 0.4822 0.7423 0.7503; 0.7376 0.0116 0.2455; 0.7373 0.0104 0.7482; 0.7693 0.2376 0.9976; 0.7674 0.2406 0.5002; 0.7333 0.5079 0.7543; 0.7482 0.7366 0.0118; 0.7644 0.7414 0.5005", "Zr": "0.9854 0.2389 0.2466; 0.0145 0.5111 0.0011; 0.9899 0.7352 0.7334; 0.2319 0.0087 0.2486; 0.2347 0.5091 0.2480; 0.2619 0.7474 0.9974; 0.5170 0.0091 0.4992; 0.7348 0.5036 0.2533", "O": "0.1374 0.1512 0.1277; 0.1175 0.1458 0.3770; 0.1325 0.1431 0.6242; 0.1241 0.1557 0.8728; 0.0641 0.4143 0.1811; 0.1837 0.4089 0.4305; 0.0669 0.4098 0.6798; 0.1861 0.4151 0.9344; 0.1310 0.6492 0.1241; 0.1173 0.6451 0.3751; 0.1349 0.6419 0.6217; 0.1115 0.6450 0.8715; 0.0666 0.9115 0.1891; 0.1851 0.9110 0.4340; 0.0645 0.9102 0.6773; 0.1645 0.9058 0.9251; 0.3863 0.1052 0.1228; 0.3677 0.1067 0.3746; 0.3826 0.1054 0.6251; 0.3686 0.1020 0.8747; 0.3177 0.3401 0.1799; 0.4343 0.3398 0.4319; 0.3174 0.3396 0.6808; 0.4344 0.3379 0.9279; 0.3826 0.6059 0.1252; 0.3673 0.6057 0.3762; 0.3836 0.6055 0.6258; 0.3633 0.6070 0.8752; 0.3185 0.8407 0.1792; 0.4338 0.8400 0.4296; 0.3149 0.8398 0.6821; 0.4334 0.8427 0.9294; 0.6337 0.1447 0.1234; 0.6194 0.1451 0.3730; 0.6335 0.1460 0.6245; 0.6182 0.1441 0.8741; 0.5648 0.4085 0.1811; 0.6827 0.4096 0.4336; 0.5676 0.4116 0.6842; 0.6862 0.4143 0.9342; 0.6274 0.6406 0.1304; 0.6155 0.6454 0.3786; 0.6348 0.6448 0.6293; 0.6098 0.6432 0.8795; 0.5717 0.9052 0.1744; 0.6855 0.9091 0.4266; 0.5684 0.9097 0.6807; 0.6948 0.9092 0.9290; 0.8825 0.1078 0.1226; 0.8679 0.1036 0.3739; 0.8836 0.1056 0.6222; 0.8683 0.1061 0.8711; 0.8164 0.3396 0.1777; 0.9315 0.3398 0.4289; 0.8154 0.3404 0.6808; 0.9308 0.3473 0.9245; 0.8790 0.6072 0.1250; 0.8662 0.6062 0.3764; 0.8833 0.6001 0.6244; 0.8652 0.6398 0.8776; 0.8210 0.8426 0.1719; 0.9340 0.8373 0.4335; 0.8202 0.8406 0.6816"}}, "notes_on_the_results": {"doubts": ["In LDA, the Pbcn phase relaxed to a structure nearer to the polar phase. It ended 0.08 Å rms from the pure polar phase, with 0 atoms over 0.7 Å from its sites, and 5% of the way to the antipolar phase."]}, "run_times": ["one phase's search with PET-MAD, and its r²SCAN+rVV10 relaxations in our DFT code, 10 runs (95 atoms): 348 to 1,418 s each on 8 vCPUs (AMD EPYC 9755, Intel Xeon).", "tighter r²SCAN+rVV10 relaxations of the phases in our DFT code, 5 runs (95 atoms): 56 to 96 s each on 8 vCPUs (AMD EPYC 9755).", "r²SCAN+rVV10 single points in our DFT code, with a search for lower electronic states and Bader charges (95 atoms): 2,413 s on 8 vCPUs (AMD EPYC 9755).", "the phases, bands and saddle relaxed again in r²SCAN, in our DFT code, with steps from PET-MAD (95 atoms): 2,919 s on 8 vCPUs (AMD EPYC 9755).", "tighter r²SCAN relaxations of the phases in our DFT code (95 atoms): 328 s on 8 vCPUs (AMD EPYC 9755).", "r²SCAN single points in our DFT code, with a search for lower electronic states (95 atoms): 1,231 s on 8 vCPUs (AMD EPYC 9755).", "the phases, bands and saddle relaxed again in PBEsol, in our DFT code, with steps from PET-MAD (95 atoms): 1,657 s on 8 vCPUs (AMD EPYC 9755).", "tighter PBEsol relaxations of the phases in our DFT code (95 atoms): 237 s on 8 vCPUs (AMD EPYC 9755).", "PBEsol single points in our DFT code, with a search for lower electronic states (95 atoms): 211 s on 8 vCPUs (AMD EPYC 9755).", "the phases, bands and saddle relaxed again in LDA, in our DFT code, with steps from PET-MAD (95 atoms): 3,325 s on 8 vCPUs (AMD EPYC 9755).", "tighter LDA relaxations of the phases in our DFT code (95 atoms): 176 s on 8 vCPUs (AMD EPYC 9755).", "LDA single points in our DFT code, with a search for lower electronic states (95 atoms): 248 s on 8 vCPUs (AMD EPYC 9755).", "HSE06 single points in our DFT code, with a search for lower electronic states, 2 runs (95 atoms): 78 to 80 s each on one H100.", "r²SCAN+rVV10 single points in our DFT code, with a search for lower electronic states (95 atoms): 190 s on 8 vCPUs (AMD EPYC 9755)."]}